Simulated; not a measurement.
{"formula": "Y5Sc", "space_group": "Cm", "property": "Bader charges", "method": {"name": "r²SCAN, with Bader's analysis of the density", "program": "our DFT code", "known_error": "In our tests on over 100 crystals, our DFT code's and VASP's mean charges of an element differed by 0.01 e in the median, and by about 0.3 e at most, in perchlorates, where our DFT code's match a calculation with all the electrons."}, "notes": ["Sites are numbered by element in the order of the structure's list, and are given only where an element's atoms differ by 0.05 e or more.", "A Bader charge is not an oxidation state: in a salt it's usually smaller, and in an alloy it also counts how the atoms share the space.", "Our own script averages the atoms' charges, and gives any maximum of the density on a bond between two like atoms of a non-metal or metalloid to those atoms.", "Electrons between the atoms, as in an electride, count as an atom's unless the density has a maximum there.", "The remaining notes are on the crystal's structure and ground state.", "r²SCAN can give a metal moments that are too large, or that the real one lacks, and can choose the wrong order."], "caution": "The crystal's structure or ground state is in some doubt; see the notes after the results.", "values": {"mean_charges_e": {"Y": 0.17, "Sc": -0.36}, "charges_of_unlike_sites_e": {"Y1": -0.05, "Y2": 0.23, "Y3": 0.27, "Y4": 0.34, "Y5": 0.05}, "mean_basin_volumes_Å3": {"Y": 31.3, "Sc": 32.2}, "electrons_outside_the_atoms_per_formula_unit": 0.48}, "structure": {"cell": {"a": 13.143, "b": 3.591, "c": 8.481, "beta": 104.87}, "sites": [["Y", "2a", 0, 0, 0], ["Y", "2a", 0.0523, 0, 0.6166], ["Y", "2a", 0.3264, 0, 0.6754], ["Y", "2a", 0.3813, 0, 0.2729], ["Y", "2a", 0.6615, 0, 0.3333], ["Sc", "2a", 0.7191, 0, 0.949]], "relaxed_in": "r²SCAN", "starting_structure": "a calculated one from the Alexandria database"}, "ground_state": {"method": "r²SCAN", "program": "our DFT code", "energy_above_hull_meV_per_atom": 24, "magnetic_order": "ferromagnetic", "kind_of_order_is_decided_in_this_method": false}, "notes_on_the_results": {"notes": ["The density has maxima away from the nuclei, whose 0.48 electrons per formula unit belong to no atom.", "The basins leave out 2% of the cell, where the density is under 0.001 electrons per bohr³ or belongs to no atom.", "The remaining notes are on the crystal's structure and ground state.", "The magnetic order is undecided, since the lowest states are too close to rank with confidence."]}, "run_times": {"this_property": ["Our DFT code, r²SCAN single point with Bader charges (6 atoms, 480 k-points, spin-polarised): 58 s on 16 vCPUs (AMD EPYC)."]}}